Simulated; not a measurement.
{"formula": "In2O3", "space_group": "R3m", "property": "relaxed structure and formation energy", "method": {"name": "r²SCAN", "program": "dft", "known_error": "On oxides and halides in our tests, it missed measured formation enthalpies by 0.07 eV per atom and volumes by 1% on average. Its competing phases and elements may have used any of our builds. Put on one zero, their energies agreed within 0.13 meV per atom in nine of ten, but about one magnetic run in fifty ended in another state."}, "notes": ["A learned potential took the relaxation's first steps, and DFT finished it. No distortion of lower symmetry was looked for, except any that an order of spins or orbitals brings, so the crystal may be unstable against one.", "The hull is built from a list of measured and predicted phases of these elements, in the same method. Most of those were relaxed by a learned potential and then loosely by DFT, which in a few left the potential's cell as it was.", "A label such as In1 counts that element's sites, in the structure's order.", "The formation energy is relative to tetragonal In and O₂ molecules.", "The gap of an oxide of Zn, Cd, In or tetravalent Sn in r²SCAN is often half the real one."], "structure": {"cell": {"a": 3.507, "c": 18.909}, "sites": [["In", "3a", 0, 0, 0], ["In", "3a", 0, 0, 0.4977], ["O", "3a", 0, 0, 0.1161], ["O", "3a", 0, 0, 0.3415], ["O", "3a", 0, 0, 0.8868]], "relaxed_in": "r²SCAN", "before_relaxation": {"source": "a calculated one from the Open Quantum Materials Database", "space_group": "R3m", "cell": {"a": 3.527, "c": 19.01}, "sites": [["In", "3a", 0, 0, 0], ["In", "3a", 0, 0, 0.498], ["O", "3a", 0, 0, 0.1161], ["O", "3a", 0, 0, 0.3411], ["O", "3a", 0, 0, 0.8869]]}}, "values": {"formation_energy_eV_per_atom": -1.742, "energy_above_hull_meV_per_atom": 109, "cohesive_energy_eV_per_atom": 4.41, "band_gap_eV": 1.12, "gap_is_direct": false, "least_direct_gap_eV": 1.52, "density_g_per_cm3": 6.87, "volume_Å3_per_atom": 13.42, "magnetic_order": "none", "dimensions_of_bonding": 3, "is_polar": true, "nearest_neighbours_Å": {"In–O": 2.03}, "neighbours": {"In1": "5 O (3 at 2.03, 1 at 2.14 and 1 at 2.20 Å) [InO₅ trigonal bipyramid]", "In2": "7 O (3 at 2.22, 3 at 2.28 and 1 at 2.95 Å) [InO₆ octahedron, angles 78 to 104°]", "O1": "4 In (1 at 2.20 and 3 at 2.22 Å)", "O2": "4 In (3 at 2.03 and 1 at 2.95 Å)", "O3": "4 In (1 at 2.14 and 3 at 2.28 Å)"}, "shortest_distances_of_other_pairs_Å": {"In–In": 3.51}, "lowest_mixture_of_other_formulas": [{"formula": "InO2", "space_group": "Pnnm", "share_of_atoms": 0.6, "formation_energy_eV_per_atom": -1.188, "structure_is_from": "the Materials Project"}, {"formula": "InO", "space_group": "I4/mmm", "share_of_atoms": 0.4, "formation_energy_eV_per_atom": -1.547, "structure_is_from": "Alexandria"}], "energy_above_that_mixture_meV_per_atom": -410}, "measured": ["Measured on In2O3 (cubic, Ia-3): band gap 2.8 eV.", "Measured on In2O3 (Ia-3): band gap 2.72 eV (single crystal, indirect, optical absorption).", "Measured on In2O3 (cubic, Ia-3): band gap 2.8 eV (direct).", "Measured on In2O3 (Ia-3): cohesive energy 4.46 eV per atom (heats of formation).", "Measured on In2O3 (cubic, Ia-3): cohesive energy 4.461 eV per atom (atomization energy at 0 K).", "Measured on In2O3 (bcc, Ia-3): density 7.18 g/cm³.", "Measured on In2O3 (cubic Tl2O3 type, Ia-3): density 7.14 g/cm³.", "Measured on In2O3 (phase not stated): density 7.179 g/cm³ (cubic).", "Measured on In2O3 (C-M2O3 type, Ia-3): formation enthalpy -926 kJ/mol (298 K).", "Measured on In2O3 (Ia-3): formation enthalpy -221.3 kcal/mol (298 K).", "Measured on In2O3 (Ia-3): formation enthalpy -930.9 kJ/mol (298 K).", "Measured on In2O3 (Ia-3): optical gap 3.75 eV (undoped).", "Measured on In2O3 (Ia-3): optical gap 3.7 eV (roughly, the onset of strong absorption, above a weak onset, at an unstated temperature).", "Measured on In2O3 (R-3c): volume 12.61 Å³/atom (diffraction)."], "notes_on_the_results": {"notes": ["Through its 5 O, In1 shares edges with 3 In, and corners with 9 In (In–O–In 118 to 119°). Through its 7 O, In2 shares edges with 9 In, and corners with 3 In.", "The crystal lies 109 meV per atom above another structure of this formula, a measured one (COD 2310009) in space group Ia-3. That structure has a formation energy of −1.851 eV per atom and 13.1 Å³ per atom, and is listed with 40 atoms in its primitive cell. On its own mesh of k-points, that structure's gap is 1.7 eV in r²SCAN.", "No moments survive from a start with parallel spins.", "The band gap is indirect, from a point near k = (0.25, 0.36, 1.06) to Γ. The least direct gap lies at Γ. Here k is in the reciprocal axes of the conventional cell."]}, "run_times": {"relaxation_and_ground_state": ["The learned potential PET-MAD, first guess at the structure, which DFT may not use (5 atoms): 14 s on 4 vCPUs (AMD EPYC).", "r²SCAN single point, 2 runs (5 atoms): 6 s (578 k-points) and 10 s (196 k-points, spin-polarised) on 4 vCPUs (Intel Xeon).", "r²SCAN relaxation (5 atoms, 196 k-points, 4 steps): 12 s on 4 vCPUs (Intel Xeon).", "r²SCAN single point with band energies, 2 runs (5 atoms, 196 k-points): 4 s (bands at 18 k-points) and 6 s (bands at 99 k-points) on 4 vCPUs (Intel Xeon).", "Together these used 3.5 vCPU-minutes."]}}